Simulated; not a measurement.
{"formula": "Hf2Mn3Ge", "space_group": "R-3m", "property": "Bader charges", "method": {"name": "r²SCAN, with Bader's analysis of the density", "program": "our DFT code", "known_error": "In our tests on over 100 crystals, our DFT code's and VASP's mean charges of an element differed by 0.01 e in the median, and by about 0.3 e at most, in perchlorates, where our DFT code's match a calculation with all the electrons."}, "notes": ["Sites are numbered by element in the order of the structure's list, and are given only where an element's atoms differ by 0.05 e or more.", "A range is over the atoms of one site, which the magnetic order or its distortion makes unlike.", "A Bader charge is not an oxidation state: in a salt it's usually smaller, and in an alloy it also counts how the atoms share the space.", "Our own script averages the atoms' charges, and gives any maximum of the density on a bond between two like atoms of a non-metal or metalloid to those atoms.", "Electrons between the atoms, as in an electride, count as an atom's unless the density has a maximum there.", "The values leave out spin–orbit coupling.", "The remaining notes are on the crystal's structure and ground state.", "r²SCAN can give a metal moments that are too large, or that the real one lacks, and can choose the wrong order.", "r²SCAN's large moments on Mn made several metals' volumes over 5% too large in our tests."], "caution": "The crystal's structure or ground state is in some doubt; see the notes after the results.", "structure": {"cell": {"a": 5.079, "c": 12.687}, "sites": [["Hf", "6c", 0, 0, 0.377], ["Mn", "9d", 0.5, 0, 0.5], ["Ge", "3a", 0, 0, 0]], "relaxed_in": "r²SCAN", "starting_structure": "a calculated one from the Alexandria database"}, "values": {"mean_charges_e": {"Hf": 1.18, "Mn": -0.41, "Ge": -1.13}, "charges_of_unlike_sites_e": {"Mn": {"from": -0.44, "to": -0.36}}, "mean_basin_volumes_Å3": {"Hf": 15.5, "Mn": 14.9, "Ge": 18.6}}, "ground_state": {"method": "r²SCAN", "program": "our DFT code", "energy_above_hull_meV_per_atom": 91, "magnetic_order": "ferrimagnetic"}, "notes_on_the_results": {"notes": ["The remaining notes are on the crystal's structure and ground state.", "Another structure of this formula, one from Alexandria in space group P6_3/mmc, lies 41 meV per atom below the crystal.", "A non-collinear magnetic order, of which none was calculated, is likely to be lower.", "In its magnetic order, a distortion strains the crystal by up to 1.7% and shifts atoms by up to 0.02 Å, which is averaged out in the structure that is given."]}, "run_times": {"this_property": ["Our DFT code, r²SCAN single point with Bader charges (6 atoms, 945 k-points, spin-polarised): 78 s on 16 vCPUs (Intel Xeon)."]}}